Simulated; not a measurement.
{"formula": "In3AlSb4", "space_group": "P-43m", "property": "orbital make-up of the electronic states", "method": {"name": "r²SCAN+rVV10, with Löwdin's projections of the states", "program": "our DFT code", "known_error": "In our tests on 61 crystals, our DFT code and VASP agreed within 0.05 eV on a centre and 1 point on a share nine times in ten, but another choice of orbitals often changes a share by 10 to 60% of itself, and typically moves a centre by 0.1 eV, or by 0.3 for an early metal's d and 0.7 for a metal's p."}, "notes": ["Our DFT code projects the states on free atoms' orbitals, made orthogonal by Löwdin's method, and our own script averages over energy, so counts and shares are approximate.", "A shell's centre is the mean energy of the middle 80% of its filled states, over all its element's atoms, and its marks are the means around their 10% and 90% points. Its count includes its share of the bonds, so a formally empty shell has one too.", "Energies are from the valence-band top, and states are counted down to −17 eV. A shell may have gaps between its marks, so its centre is a mean and needn't be a level. Weight in a distant band can pull a mark far out, and the centre too.", "The shares of the highest filled and the lowest empty state are means over any states that are degenerate with them. Those within 0.3 eV can differ, since a flatter band nearby can outweigh that state.", "The rest of the states lies in shells that aren't named, such as most elements' outer s, or in no orbital, as between the atoms.", "These states are calculated without spin–orbit coupling, which would split In 5p and Sb 5p.", "The remaining notes are on the crystal's structure and ground state.", "Without spin–orbit coupling, a narrow gap in r²SCAN+rVV10 of a compound of Sb, Te, Hg or Tl can be too wide as well as too narrow.", "With spin–orbit coupling a gap in r²SCAN+rVV10 is usually too narrow, so it needn't be nearer the real one than the gap without."], "caution": "Some of these results are doubtful; see the notes after them.", "values": {"filled_shells": {"In 5s": {"electrons_per_atom": 1.1, "centre_eV": -5.9, "lower_mark_eV": -10.0, "upper_mark_eV": -3.2}, "In 5p": {"electrons_per_atom": 1.9, "centre_eV": null, "lower_mark_eV": null, "upper_mark_eV": -1.0}, "Al 3p": {"electrons_per_atom": 1.9, "centre_eV": null, "lower_mark_eV": null, "upper_mark_eV": -1.4}, "Sb 5s": {"electrons_per_atom": 1.5, "centre_eV": -9.36, "lower_mark_eV": -10.4, "upper_mark_eV": -6.0}, "Sb 5p": {"electrons_per_atom": 3.5, "centre_eV": -2.53, "lower_mark_eV": -5.5, "upper_mark_eV": -0.8}}, "shares_within_0.3_eV_of_the_valence_band_top_percent": {"Sb 5p": 80, "In 5p": 15, "Al 3p": 2, "the rest": 2}, "shares_within_0.3_eV_of_the_conduction_band_bottom_percent": {"In 5s": 40, "Sb 5s": 32, "Sb 5p": 10, "In 5p": 3, "the rest": 14}, "shares_of_the_highest_filled_state_percent": {"Sb 5p": 84, "In 5p": 13, "Sb 5s": 1, "Al 3p": 1, "the rest": 2}, "shares_of_the_lowest_empty_state_percent": {"In 5s": 46, "Sb 5s": 38, "Sb 5p": 1, "the rest": 16}}, "structure": {"cell": {"a": 6.427}, "sites": [["In", "3c", 0, 0.5, 0.5], ["Al", "1a", 0, 0, 0], ["Sb", "4e", 0.2415, 0.2415, 0.2415]], "relaxed_in": "r²SCAN+rVV10", "starting_structure": "an ordered model of a disordered alloy, made by putting other elements into a structure from the Materials Project or the Crystallography Open Database and relaxing it with the learned potential PET-OMat"}, "ground_state": {"method": "r²SCAN+rVV10", "program": "our DFT code", "energy_above_hull_meV_per_atom": 6, "magnetic_order": "none"}, "notes_on_the_results": {"notes": ["Part of In 5p lies far down, among the s bands, which pull its lower mark down to −9.5 eV, and can pull its centre too, which comes out at −3.46 eV, so neither is given as a value.", "Part of Al 3p lies far down, among the s bands, which pull its lower mark down to −9.5 eV, and can pull its centre too, which comes out at −3.82 eV, so neither is given as a value.", "At the conduction-band bottom the band is so light that few k-points lie near it, so the shares within 0.3 eV of it may be off by 10 points.", "The remaining notes are on the crystal's structure and ground state.", "Another structure of this formula, one built by analogy with a form of In₃GaSb₄, in space group I-42m, lies 5 meV per atom below the crystal."]}, "run_times": {"this_property": ["Our DFT code, r²SCAN+rVV10 single point with density of states (8 atoms, 5×5×5 k-mesh, 9×9×9 k-mesh for the density of states): 10 s on 16 vCPUs (AMD EPYC)."]}}